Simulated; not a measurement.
{"formula": "Eu2ZnVO2Se2", "space_group": "P3m1", "property": "altermagnetism and spin splitting", "method": {"name": "r²SCAN", "program": "dft", "known_error": "Its classing of a given order agreed with a second analysis for all 137 antiferromagnets in our tests, so it is as sure as the calculated order and structure."}, "notes": ["These values belong to the calculated collinear order, which may well not be the real one, and another order would have others.", "The remaining notes are on the crystal's structure and ground state.", "r²SCAN can make the volume of a compound of divalent Eu 5% too small.", "r²SCAN can give a metal moments that are too large, or that the real one lacks, and can choose the wrong order."], "caution": "The crystal's structure or ground state is in some doubt; see the notes after the results.", "values": {"is_altermagnet": false, "largest_spin_moment_within_a_sphere_μB": 6.6}, "structure": {"cell": {"a": 3.937, "c": 11.929}, "sites": [["Eu", "1a", 0, 0, 0], ["Eu", "1b", "1/3", "2/3", 0.5018], ["Zn", "1c", "2/3", "1/3", 0.2247], ["V", "1c", "2/3", "1/3", 0.7192], ["O", "1c", "2/3", "1/3", 0.0665], ["O", "1c", "2/3", "1/3", 0.559], ["Se", "1a", 0, 0, 0.3078], ["Se", "1b", "1/3", "2/3", 0.819]], "relaxed_in": "r²SCAN", "starting_structure": "a calculated one from the Open Quantum Materials Database"}, "ground_state": {"method": "r²SCAN", "program": "dft", "energy_above_hull_meV_per_atom": 238, "magnetic_order": "antiferromagnetic", "kind_of_order_is_decided_in_this_method": false}, "notes_on_the_results": {"notes": ["In the calculated order, V spins are parallel out to 11.81 Å, and opposed in all of the V–V pairs at 11.93 Å and in all at 12.56 Å. In the calculated order, Eu spins are parallel out to 3.94 Å, and opposed in all of the Eu1–Eu2 pairs at 6.36 Å and in none at 6.40 Å. An element's sites are numbered as they come in the structure. The real crystal's pattern can be another.", "It isn't an altermagnet, since a translation takes one spin's atoms to the other's, which makes the two spins' bands the same at every k-point. None of the orders that were searched is one.", "The remaining notes are on the crystal's structure and ground state.", "The magnetic order is undecided, since the lowest states are too close to rank with confidence.", "The V ions lie on a symmetry axis and, by a rough count from the net moment, may have their d level partly filled, and no run started from a Jahn–Teller distortion that alternates from ion to ion. So r²SCAN could have missed a gap that needs such a distortion, or an order of the orbitals or charges.", "r²SCAN puts europium's filled 4f states too high, which often closes a gap. In that functional the crystal's electrons nearly fill whole bands, so the real one may well be a semiconductor."]}}